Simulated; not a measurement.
{"formula": "ThCr2Si2", "space_group": "I4/mmm", "property": "relaxed structure and formation energy", "method": {"name": "r²SCAN", "program": "our DFT code", "known_error": "On magnetic metals in our tests, it missed measured formation enthalpies by 0.08 eV per atom and volumes by 2% on average. Its competing phases and elements may have used one too. Put on one zero, their energies agreed within 0.13 meV per atom in nine of ten, but about one magnetic run in fifty ended in another state."}, "notes": ["A learned potential took the relaxation's first steps, and DFT finished it. No distortion of lower symmetry was looked for, except any that an order of spins or orbitals brings, so the crystal may be unstable against one.", "The values with spin–orbit coupling rest on a further run, with no atom moved and the spins started along c. All the others leave it out. In our tests on ThN and ThTe, the coupling raised the formation energy by 0.01 eV per atom in our DFT code, but by 0.06 and 0.03 in VASP.", "The hull is built from a list of measured and predicted phases of these elements, in the same method. Most of those were relaxed by a learned potential and then loosely by DFT, which in a few left the potential's cell as it was.", "In our tests the cohesive energies of 22 transition metals missed by 0.4 eV per atom on average, and a compound carries its elements' errors in proportion.", "In our tests the cohesive energies of Th to Cm missed by up to 1 eV per atom.", "The states at the Fermi level are averaged over about 0.1 eV.", "Our list of phases has no other structure of this formula, so none was compared.", "r²SCAN puts the magnetic metals Cr, Fe and Co too low in energy beside many of their compounds, so one that has been made can seem unstable, most of all where that element is among its competing phases. In our tests, the formation energies of CoSb, Co₂P, Zr₂Co, HfCo₂, FeGe, FeSi and Cr₃Si lay about 0.1 to 0.2 eV per atom above measured ones, but those of Pt's alloys with Cr or Fe (CrPt₃, FePt, FePt₃ and Fe₃Pt) lay about as far below.", "Thorium has no stable isotope, so this crystal is radioactive.", "r²SCAN can give a metal moments that are too large, or that the real one lacks, and can choose the wrong order.", "r²SCAN's large moments on Cr made several metals' volumes over 5% too large in our tests."], "structure": {"cell": {"a": 4.141, "c": 10.472}, "sites": [["Th", "2a", 0, 0, 0], ["Cr", "4d", 0, 0.5, 0.25], ["Si", "4e", 0, 0, 0.3845]], "relaxed_in": "r²SCAN", "before_relaxation": {"source": "a calculated one from the Materials Project", "space_group": "I4/mmm", "cell": {"a": 4.004, "c": 10.576}, "sites": [["Th", "2a", 0, 0, 0], ["Cr", "4d", 0, 0.5, 0.25], ["Si", "4e", 0, 0, 0.3779]]}}, "values": {"formation_energy_eV_per_atom": -0.573, "energy_above_hull_meV_per_atom": 0, "cohesive_energy_eV_per_atom": 5.02, "band_gap_eV": 0.0, "states_at_fermi_level_per_eV_per_atom": 0.33, "unenhanced_sommerfeld_coefficient_mJ_per_K2_per_mol_of_atoms": 0.77, "density_g_per_cm3": 7.25, "volume_Å3_per_atom": 17.95, "magnetic_order": "antiferromagnetic", "kind_of_order_is_decided_in_this_method": true, "net_moment_μB_per_formula_unit": 0.0, "formation_energy_with_spin_orbit_eV_per_atom": -0.575, "band_gap_with_spin_orbit_eV": 0.0, "states_at_fermi_level_with_spin_orbit_per_eV_per_atom": 0.33, "dimensions_of_bonding": 3, "is_polar": false, "nearest_neighbours_Å": {"Si–Si": 2.42, "Cr–Si": 2.5, "Th–Si": 3.17}, "neighbours": {"Th": "8 Si at 3.17 Å and 8 Cr at 3.34 Å", "Cr": "4 Si at 2.50 Å, 4 Cr at 2.93 Å and 4 Th at 3.34 Å", "Si": "1 Si at 2.42 Å, 4 Cr at 2.50 Å and 4 Th at 3.17 Å"}, "lowest_mixture_of_other_formulas": [{"formula": "Cr3Si", "space_group": "Pm-3n", "share_of_atoms": 0.533, "formation_energy_eV_per_atom": -0.161, "structure_is_from": "the Materials Project"}, {"formula": "Th3Si5", "space_group": "P-62c", "share_of_atoms": 0.267, "formation_energy_eV_per_atom": -0.672, "structure_is_from": "our own calculations"}, {"formula": "ThSi", "space_group": "Pnma", "share_of_atoms": 0.2, "formation_energy_eV_per_atom": -0.718, "structure_is_from": "the Materials Project"}], "energy_above_that_mixture_meV_per_atom": -164}, "measured": ["The measured magnetic order is antiferromagnetic, at 1.5 K, by neutron diffraction, on a powder (Szytuła et al., Solid State Communications, 2012).", "The measured ordered moment of its Cr atoms is 1.2 ± 0.15 μB, at 1.5 K, by neutron diffraction, on a powder (Szytuła et al., Solid State Communications, 2012).", "The measured direction of the moments is in the basal plane, at 1.5 K, by neutron diffraction, on a powder (Szytuła et al., Solid State Communications, 2012).", "A real order can be non-collinear, or repeat over a longer distance than any of the few arrangements that are calculated.", "An ordered moment that is measured by neutrons includes the orbital part, and in an antiferromagnet is lowered by zero-point fluctuations of the spins, while a calculated one is the spin within a sphere.", "Measured: density 7.53 g/cm³ (ThCr2Si2 type, X-ray density, X-ray diffraction)."], "notes_on_the_results": {"notes": ["The formation energy is relative to fcc Th, antiferromagnetic bcc Cr and diamond Si.", "The relaxed crystal is itself among the listed phases, one from the Materials Project, and the Materials Project or the COD lists a sample in its space group."]}, "run_times": {"relaxation_and_ground_state": ["Our DFT code, r²SCAN single point, 11 runs: from 8 s (5 atoms, 512 k-points, light settings) to 40 s (5 atoms, 972 k-points, spin-polarised) on 4 vCPUs (AMD EPYC), summing to 3.2 min.", "Our DFT code, r²SCAN single point, 2 runs (10 atoms, 288 k-points, spin-polarised, light settings): 12 s each on 16 vCPUs (AMD EPYC).", "Our DFT code, r²SCAN relaxation (5 atoms, 512 k-points, spin-polarised, 5 steps): 25 s on 4 vCPUs (AMD EPYC).", "Our DFT code, r²SCAN relaxation, 3 runs (spin-polarised): from 12 s (5 atoms, 972 k-points, 4 steps) to 24 s (10 atoms, 240 k-points, 6 steps) on 16 vCPUs (AMD EPYC), summing to 48 s.", "Our DFT code, r²SCAN single point with band energies (5 atoms, 972 k-points, bands at 210 k-points, spin-polarised): 21 s on 16 vCPUs (AMD EPYC).", "Our DFT code, r²SCAN single point with density of states (5 atoms, 243 k-points, 1,944-point k-mesh for the density of states, spin-polarised): 37 s on 4 vCPUs (AMD EPYC).", "Our DFT code, r²SCAN+SOC single point with density of states (5 atoms, 243 k-points, 1,944-point k-mesh for the density of states): 34 s on 16 vCPUs (AMD EPYC).", "Together these used 51 vCPU-minutes."]}}